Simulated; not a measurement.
{"series": "abstraction by a radical, as the reaction changes (crystal: Ge; face: (001)-2×1; cover of the other sites: Cl; at a surface Ge atom)", "what_changes": "the reaction", "about": "These values are gathered from the members' own records, and the series may have further members that aren't given here. A pair of members is compared in the methods that have both. The methods disagree on it if two put it in opposite orders, each by more than any stated margin, and it's otherwise too close to tell if one is within that margin. Signs are counted likewise. A percentage is null where the mean size is within the margin. Agreement between methods doesn't show that they're right.", "quantities": [{"quantity": "the adsorption energy, in eV", "methods_and_checks": ["Plane-wave PAW DFT on slabs in the DFT code, with no zero-point terms. A learned potential proposed the structures, r²SCAN+rVV10 converged them, and any other method is a single point on those. This sort of step missed our check against measurements. Against 3 measured activation energies for an H atom to take hydrogen from silicon or diamond, with zero-point terms added and the lowest of our mechanisms for each, r²SCAN+rVV10 was off by 0.15 eV on average (131% of their mean size), and too low in each. Most of that error is diamond's, as silicon has almost no barrier. RPBE has no dispersion term, so can put a state that dispersion binds, as it does a large adsorbed molecule, far too high. The methods' agreement is therefore also counted without it. A value “on a cluster” is a hybrid's on the slab, corrected to the named method on a cluster that is cut from it, and so isn't independent of that hybrid's."], "members": [{"member": "H(g) + Cl* → HCl(g)", "r²SCAN+rVV10": -0.07, "CCSD(T) on a cluster": -0.02, "HSE06-D3(BJ)": -0.02, "rev-vdW-DF2": -0.07, "RPBE": 0.08, "ωB97M-V on a cluster": 0.01}, {"member": "SiH₃(g) + Cl* → SiH₃Cl(g)", "note": "Its own record lists a doubt. In its adsorbed state the surface is already a radical, so the gas has begun to react. The program warned of one of its states in HSE06-D3(BJ).", "r²SCAN+rVV10": -0.76, "HSE06-D3(BJ)": -0.78, "rev-vdW-DF2": -1.01, "RPBE": -0.15}], "agreement": {"margin": 0.03, "all methods but CCSD(T) on a cluster and RPBE and ωB97M-V on a cluster": {"on_each_member's_sign": {"agree": 1, "disagree": 0, "too_close_to_tell": 1}, "on_each_pair's_order": {"agree": 1, "disagree": 0}}, "all methods": {"on_each_member's_sign": {"agree": 1, "disagree": 1}, "on_each_pair's_order": {"agree": 1, "disagree": 0}}, "HSE06-D3(BJ) against r²SCAN+rVV10": {"on_each_member's_sign": {"agree": 1, "disagree": 0, "too_close_to_tell": 1}, "on_each_pair's_order": {"agree": 1, "disagree": 0}, "mean_difference": 0.015, "mean_absolute_difference_as_percent_of_the_mean_size": 8.4, "mean_absolute_difference_in_changes_between_members_as_percent_of_their_mean_size": 10.1}, "rev-vdW-DF2 against r²SCAN+rVV10": {"on_each_member's_sign": {"agree": 2, "disagree": 0}, "on_each_pair's_order": {"agree": 1, "disagree": 0}, "mean_difference": -0.125, "mean_absolute_difference_as_percent_of_the_mean_size": 30.1, "mean_absolute_difference_in_changes_between_members_as_percent_of_their_mean_size": 36.2}, "RPBE against r²SCAN+rVV10": {"on_each_member's_sign": {"agree": 1, "disagree": 1}, "on_each_pair's_order": {"agree": 1, "disagree": 0}, "mean_difference": 0.38, "mean_absolute_difference_as_percent_of_the_mean_size": 91.6, "mean_absolute_difference_in_changes_between_members_as_percent_of_their_mean_size": 66.7}}}, {"quantity": "the reaction energy, in eV", "methods_and_checks": ["Plane-wave PAW DFT on slabs in the DFT code, with no zero-point terms. A learned potential proposed the structures, r²SCAN+rVV10 converged them, and any other method is a single point on those. This sort of step missed our check against measurements. Against 3 measured activation energies for an H atom to take hydrogen from silicon or diamond, with zero-point terms added and the lowest of our mechanisms for each, r²SCAN+rVV10 was off by 0.15 eV on average (131% of their mean size), and too low in each. Most of that error is diamond's, as silicon has almost no barrier. RPBE has no dispersion term, so can put a state that dispersion binds, as it does a large adsorbed molecule, far too high. The methods' agreement is therefore also counted without it. A value “on a cluster” is a hybrid's on the slab, corrected to the named method on a cluster that is cut from it, and so isn't independent of that hybrid's."], "members": [{"member": "H(g) + Cl* → HCl(g)", "r²SCAN+rVV10": -0.93, "CCSD(T) on a cluster": -0.93, "HSE06-D3(BJ)": -0.86, "rev-vdW-DF2": -1.12, "RPBE": -1.28, "ωB97M-V on a cluster": -0.93}, {"member": "SiH₃(g) + Cl* → SiH₃Cl(g)", "note": "Its own record lists a doubt.", "r²SCAN+rVV10": -1.04, "CCSD(T) on a cluster": -1.1, "HSE06-D3(BJ)": -1.04, "rev-vdW-DF2": -1.12, "RPBE": -1.26, "ωB97M-V on a cluster": -1.18}], "agreement": {"margin": 0.03, "all methods but CCSD(T) on a cluster and RPBE and ωB97M-V on a cluster": {"on_each_member's_sign": {"agree": 2, "disagree": 0}, "on_each_pair's_order": {"agree": 0, "disagree": 0, "too_close_to_tell": 1}}, "all methods": {"on_each_member's_sign": {"agree": 2, "disagree": 0}, "on_each_pair's_order": {"agree": 0, "disagree": 0, "too_close_to_tell": 1}}, "HSE06-D3(BJ) against r²SCAN+rVV10": {"on_each_member's_sign": {"agree": 2, "disagree": 0}, "on_each_pair's_order": {"agree": 1, "disagree": 0}, "mean_difference": 0.035, "mean_absolute_difference_as_percent_of_the_mean_size": 3.6, "mean_absolute_difference_in_changes_between_members_as_percent_of_their_mean_size": 63.6}, "rev-vdW-DF2 against r²SCAN+rVV10": {"on_each_member's_sign": {"agree": 2, "disagree": 0}, "on_each_pair's_order": {"agree": 0, "disagree": 0, "too_close_to_tell": 1}, "mean_difference": -0.135, "mean_absolute_difference_as_percent_of_the_mean_size": 13.7, "mean_absolute_difference_in_changes_between_members_as_percent_of_their_mean_size": 100.0}, "CCSD(T) on a cluster against r²SCAN+rVV10": {"on_each_member's_sign": {"agree": 2, "disagree": 0}, "on_each_pair's_order": {"agree": 1, "disagree": 0}, "mean_difference": -0.03, "mean_absolute_difference_as_percent_of_the_mean_size": 3.0, "mean_absolute_difference_in_changes_between_members_as_percent_of_their_mean_size": 54.5}, "RPBE against r²SCAN+rVV10": {"on_each_member's_sign": {"agree": 2, "disagree": 0}, "on_each_pair's_order": {"agree": 0, "disagree": 0, "too_close_to_tell": 1}, "mean_difference": -0.285, "mean_absolute_difference_as_percent_of_the_mean_size": 28.9, "mean_absolute_difference_in_changes_between_members_as_percent_of_their_mean_size": 118.2}, "ωB97M-V on a cluster against r²SCAN+rVV10": {"on_each_member's_sign": {"agree": 2, "disagree": 0}, "on_each_pair's_order": {"agree": 1, "disagree": 0}, "mean_difference": -0.07, "mean_absolute_difference_as_percent_of_the_mean_size": 7.1, "mean_absolute_difference_in_changes_between_members_as_percent_of_their_mean_size": 127.3}}}]}